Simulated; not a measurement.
{"formula": "RbPbCrCl6", "space_group": "P312", "property": "refractive index and optical absorption", "method": {"name": "r²SCAN+U+rVV10 by independent particles, moved to HSE06's gap, without excitons, local fields, phonons or spin–orbit coupling", "program": "dft", "known_error": "We have no test on magnets, and in our tests on 54 other crystals with direct gaps over 1.2 eV, it missed the refractive index measured below the gap by 3% on average."}, "notes": ["In a magnet one shift for all transitions is crude, and those within an ion's own shell, which colour many such crystals, are missing. If p, d or f levels of Pb form a band edge, spin–orbit coupling mixes them, which can brighten a weak or forbidden transition, though not one that parity forbids, and can shrink the spread between polarisations.", "The onsets share the error of HSE06's gap. In our tests on 44 magnetic insulators of 3d metals, HSE06 missed the measured gap, mostly an edge of absorption, by 0.7 eV on average, and was usually too wide.", "The remaining notes are on the crystal's structure and ground state.", "In our tests on five chlorides and bromides, the gap in r²SCAN with a U was up to 1.5 eV too narrow.", "r²SCAN+U+rVV10 can choose the wrong magnetic order, or give one to a crystal that really has none."], "caution": "Some of these results are doubtful; see the notes after them.", "structure": {"cell": {"a": 6.954, "c": 6.675}, "sites": [["Rb", "1a", 0, 0, 0], ["Pb", "1d", "1/3", "2/3", 0.5], ["Cr", "1f", "2/3", "1/3", 0.5], ["Cl", "6l", 0.3952, 0.0551, 0.7093]], "relaxed_in": "r²SCAN+U+rVV10 (U = 1 eV on Cr)", "starting_structure": "a calculated one from the Alexandria database"}, "values": {"refractive_index_at_long_wavelengths": 1.8, "electronic_permittivity": 3.24, "refractive_index_at_589_nm": 1.85, "refractive_index_at_589_nm_by_polarisation": {"across c": 1.87, "along c": 1.8}, "birefringence_at_long_wavelengths": 0.066, "birefringence_at_589_nm": 0.076, "abbe_number": 23, "onset_of_direct_absorption_at_1_per_μm_eV": 3.53, "onset_above_band_gap_eV": 0.09, "onset_of_direct_absorption_at_10_per_μm_eV": 4.79, "direct_absorption_at_589_nm_per_μm": 0, "efficiency_of_an_ideal_solar_cell_0.5_μm_thick_by_direct_absorption_percent": 0.5}, "ground_state": {"method": "r²SCAN+U+rVV10", "program": "dft", "energy_above_hull_meV_per_atom": 75, "magnetic_order": "antiferromagnetic"}, "notes_on_the_results": {"notes": ["Every transition is moved up by 0.96 eV, which makes the least direct gap 3.47 eV, as in HSE06. The band gap in HSE06 is 3.44 eV, and without phonons nothing is absorbed between the two.", "The transition across r²SCAN+U+rVV10's least direct gap is forbidden or nearly so: its Kane energy 2|p|²/m is under 0.01 eV. The first transition at that point whose mean Kane energy is 1 eV or more lies 2.60 eV higher.", "Some polarisation reaches 1 per μm at 3.50 eV, but from 3.63 to 4.14 eV none does, and only at 4.18 eV do they all. By axis, it is first reached at 3.52 eV across c and 4.15 eV along c. In between, the strongest absorption falls back to 0.00 per μm, at 3.94 eV.", "Up to 10 eV, the mean ε₂, smoothed by 0.1 eV, has peaks of 0.58 at 4.4 eV, 2.8 at 5.0 eV, 6.8 at 6.6 eV and 3.8 at 7.5 eV.", "The order of its spins splits polarisations that the given structure makes alike, so the spread of the onsets is unsure, and the birefringence may owe something to that order.", "A weaker band lies below the main absorption, and the onset at 1 per μm may be either's."]}, "run_times": {"this_property": ["HSE06 single point with band energies (18 atoms, 18 k-points, bands at 4 k-points, spin-polarised): 90 s on 32 vCPUs (Intel Xeon).", "r²SCAN+U+rVV10 single point with independent-particle optics (18 atoms, 96 k-points, 187 bands, k·p interpolation between the k-points, spin-polarised): 6.0 min on 16 vCPUs (Intel Xeon).", "r²SCAN+U+rVV10 single point with independent-particle optics (18 atoms, 96 k-points, 1 k-point for the optics, 51 empty bands, spin-polarised): 2.6 min on 16 vCPUs (Intel Xeon).", "Together these used 3.1 vCPU-hours."]}}